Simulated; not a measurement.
{"formula": "Cs2LiAsI6", "space_group": "Fm-3m", "property": "spin–orbit splittings at the band edges", "method": {"name": "r²SCAN with spin–orbit coupling", "program": "dft", "known_error": "In our tests on 11 semiconductors with no atom heavier than tellurium, r²SCAN's split-off energies were typically 5% under the measured ones (in Carrier and Wei, arXiv:cond-mat/0403409), while its gaps are usually too narrow, and its spin splittings have had only one test against measurement (Sakano et al., arXiv:1205.3005)."}, "notes": ["The bands, and so the gap, were made self-consistent with spin–orbit coupling, with no atom moved.", "The crystal has an inversion, which with time reversal keeps every level twofold, so no band's spins are split.", "The remaining notes are on the crystal's structure and ground state.", "The gap of a halide in r²SCAN+rVV10 is typically 25 to 35% too narrow, by our tests.", "With spin–orbit coupling a gap in r²SCAN+rVV10 is usually too narrow, so it needn't be nearer the real one than the gap without."], "caution": "Some of these results are doubtful; see the notes after them.", "values": {"r²SCAN_gap_without_the_coupling_eV": 1.66, "r²SCAN_gap_with_the_coupling_eV": 1.45, "valence_top_at": "Γ", "conduction_bottom_at": "L", "valence_spin_splitting_meV": 0, "valence_spin_splitting_coefficient_α_eV_Å": 0, "conduction_spin_splitting_meV": 0, "conduction_spin_splitting_coefficient_α_eV_Å": 0}, "structure": {"cell": {"a": 11.613}, "sites": [["Cs", "8c", 0.25, 0.25, 0.25], ["Li", "4a", 0, 0, 0], ["As", "4b", 0.5, 0.5, 0.5], ["I", "24e", 0.254, 0, 0]], "relaxed_in": "r²SCAN+rVV10", "starting_structure": "a calculated one from the Alexandria database"}, "ground_state": {"method": "r²SCAN+rVV10", "program": "dft", "energy_above_hull_meV_per_atom": 40, "magnetic_order": "none"}, "notes_on_the_results": {"notes": ["Without the coupling, the valence edge at Γ is a threefold level. With it, the second pair of levels there lies under 1 meV lower than the first, and the third 544 meV lower. The closest fit to one threefold level has a split-off energy of 544 meV. That doesn't count as a value, since without the coupling another level lies 622 meV lower, and the coupling here may be strong enough to mingle the two.", "Without the coupling, the conduction edge isn't a threefold level that lies clear of the other bands, so it gets no split-off energy."]}, "run_times": {"this_property": ["r²SCAN single point, 2 runs (10 atoms): 7 s (3×3×3 k-mesh) and 11 s (5×5×5 k-mesh) on 4 vCPUs (Intel Xeon).", "r²SCAN single point with band energies, 3 runs (10 atoms, 3×3×3 k-mesh): from 9 s (bands at 7 k-points) to 15 s (bands at 22 k-points) on 4 vCPUs (Intel Xeon), summing to 35 s.", "r²SCAN+SOC single point with band energies (10 atoms, 3×3×3 k-mesh, with a search for the band edges over many further k-points): 10 s on 16 vCPUs (Intel Xeon).", "Together these used 6.2 vCPU-minutes."]}}